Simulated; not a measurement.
{"formula": "TbWO4Br", "space_group": "P-1", "property": "orbital make-up of the electronic states", "method": {"name": "r²SCAN, with Löwdin's projections of the states", "program": "our DFT code", "known_error": "In our tests on 61 crystals, our DFT code and VASP agreed within 0.05 eV on a centre and 1 point on a share nine times in ten, but another choice of orbitals often changes a share by 10 to 60% of itself, and typically moves a centre by 0.1 eV, or by 0.3 for an early metal's d and 0.7 for a metal's p."}, "notes": ["Our DFT code projects the states on free atoms' orbitals, made orthogonal by Löwdin's method, and our own script averages over energy, so counts and shares are approximate.", "A shell's centre is the mean energy of the middle 80% of its filled states, over all its element's atoms, and its marks are the means around their 10% and 90% points. Its count includes its share of the bonds, so a formally empty shell has one too.", "What a shell has below the lowest energy that is counted, as in the 2s bands of N, O and F, is left out, so its count can be short.", "Energies are from the valence-band top, and states are counted down to −12 eV. A shell may have gaps between its marks, so its centre is a mean and needn't be a level. Weight in a distant band can pull a mark far out, and the centre too.", "The shares of the highest filled and the lowest empty state are means over any states that are degenerate with them. Those within 0.3 eV can differ, since a flatter band nearby can outweigh that state.", "The rest of the states lies in shells that aren't named, such as most elements' outer s, or in no orbital, as between the atoms. Most metals' empty p shells aren't projected on, so their neighbours' counts and shares take in part of that weight.", "The d shell of Tb is wide enough to take in part of the neighbours' states, so its weight in the filled states can be too high.", "These states are calculated without spin–orbit coupling, which would split Br 4p and W 5d.", "The remaining notes are on the crystal's structure and ground state.", "Tb is calculated as trivalent, with its 4f electrons held in the core, so their moment and levels are left out. Its PAW file is pslibrary's, regenerated with an added f projector that was set by agreement with VASP.", "Tb's filled 4f level can really lie above the anions' bands, and narrow the gap greatly.", "The gap in r²SCAN is usually too narrow, unless a real 4f level lies inside it.", "The ground state's values with spin–orbit coupling are our DFT code's without it, plus the changes that VASP finds in r²SCAN, since our DFT code can't add it with our PAW files that hold 4f electrons in the core."], "values": {"filled_shells": {"Tb 5d": {"electrons_per_atom": 1.2, "centre_eV": -3.9, "lower_mark_eV": -5.8, "upper_mark_eV": -1.5}, "W 5d": {"electrons_per_atom": 3.1, "centre_eV": -5.26, "lower_mark_eV": -6.0, "upper_mark_eV": -4.2}, "O 2p": {"electrons_per_atom": 4.8, "centre_eV": -3.75, "lower_mark_eV": -5.7, "upper_mark_eV": -2.0}, "Br 4p": {"electrons_per_atom": 5.5, "centre_eV": -1.3, "lower_mark_eV": -2.9, "upper_mark_eV": -0.7}}, "shares_within_0.3_eV_of_the_valence_band_top_percent": {"Br 4p": 93, "Tb 5d": 4, "O 2p": 2, "the rest": 1}, "shares_within_0.3_eV_of_the_conduction_band_bottom_percent": {"W 5d": 52, "Tb 5d": 22, "O 2p": 21, "Br 4p": 1, "the rest": 4}, "shares_of_the_highest_filled_state_percent": {"Br 4p": 93, "Tb 5d": 4, "O 2p": 2, "the rest": 1}, "shares_of_the_lowest_empty_state_percent": {"W 5d": 52, "Tb 5d": 27, "O 2p": 17, "Br 4p": 1, "the rest": 3}}, "structure": {"cell": {"a": 6.948, "b": 7.26, "c": 10.932, "alpha": 103.37, "beta": 108.1, "gamma": 94.36}, "sites": [["Tb", "2i", 0.1207, 0.3398, 0.2342], ["Tb", "2i", 0.1611, 0.1097, 0.7321], ["W", "2i", 0.2263, 0.8157, 0.1328], ["W", "2i", 0.2686, 0.5886, 0.6256], ["O", "2i", 0.0951, 0.011, 0.1821], ["O", "2i", 0.1386, 0.6359, 0.1982], ["O", "2i", 0.1568, 0.7838, 0.7018], ["O", "2i", 0.1571, 0.7345, 0.9579], ["O", "2i", 0.1622, 0.5046, 0.4485], ["O", "2i", 0.2264, 0.4017, 0.6975], ["O", "2i", 0.4653, 0.3472, 0.3328], ["O", "2i", 0.5053, 0.1176, 0.7952], ["Br", "2i", 0.2381, -0.0051, 0.4794], ["Br", "2i", 0.3136, 0.2816, 0.0192]], "relaxed_in": "r²SCAN", "starting_structure": "a calculated one from the Materials Project"}, "ground_state": {"method": "r²SCAN", "program": "our DFT code", "energy_above_hull_meV_per_atom": 0, "magnetic_order_without_4f_moments": "none"}, "run_times": {"this_property": ["Our DFT code, r²SCAN single point with density of states (28 atoms, 48 k-points, 432-point k-mesh for the density of states): 2.1 min on 16 vCPUs (AMD EPYC)."]}}